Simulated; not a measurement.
{"formula": "Y3Ir2PdIn3", "space_group": "P-62m", "property": "Mössbauer parameters", "of": {"nucleus": "193Ir"}, "method": {"name": "r²SCAN", "program": "dft", "known_error": "These runs use's own PAW data, which differ from the ground state's."}, "notes": ["Spin–orbit coupling is left out, which can move the gradients at and beside Ir and In. In our tests it moved some heavy elements' by next to nothing, and Bi's in Bi₂Se₃ by over half."], "structure": {"cell": {"a": 7.523, "c": 3.911}, "sites": [["Y", "3f", 0.4131, 0, 0], ["Ir", "2d", "1/3", "2/3", 0.5], ["Pd", "1a", 0, 0, 0], ["In", "3g", 0.7432, 0, 0.5]], "relaxed_in": "r²SCAN", "starting_structure": "a calculated one from the Open Quantum Materials Database"}, "values": {"sites": {"Ir": {"isomer_shift_mm_per_s": 1.25, "quadrupole_splitting_mm_per_s": 4.8, "Vzz_1e21_V_per_m2": 31.1, "asymmetry": 0, "Vzz_axis": "along c"}}}, "ground_state": {"method": "r²SCAN", "program": "dft", "energy_above_hull_meV_per_atom": 0, "magnetic_order": "none"}, "notes_on_the_results": {"notes": ["The parameters are for atoms at rest. Velocities are for the γ ray of 73 keV. The splitting has the sign of eQVzz, for the ground level's tabulated quadrupole moment Q of +751 mb (Stone, IAEA, INDC(NDS)-0833, 2021).", "By Löwdin's projections in the DFT code, Ir's d orbitals hold 8.22 electrons, and dxy + dx²−y² − (dxz + dyz)/2 − dz² is −0.04, with z along the axis of Vzz. These counts move charge from anions to cations, so they compare only between sites with like neighbours, and to about 0.03 electron. A positive imbalance makes Vzz more positive, but uneven p orbitals, which aren't counted, often outweigh it.", "The isomer shift is against Ir metal, from the density at the nucleus by a straight line that is fitted to the measured shifts of 7 sites. So few sites make the known error itself unsure, and five of them are complex ions, which we calculated in salts of our own choice."]}, "run_times": {"this_property": ["r²SCAN single point with electric field gradients (9 atoms, 2,541 k-points): 2.9 min on 4 vCPUs (Intel Xeon).", "r²SCAN single point with electric field gradients on a coarser k-mesh as a check (9 atoms, 1,296 k-points): 49 s on 4 vCPUs (Intel Xeon).", "r²SCAN single point (9 atoms, 637 k-points): 32 s on 4 vCPUs (AMD EPYC).", "Together these used 17 vCPU-minutes."]}}